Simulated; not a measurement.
{"formula": "Y4Ga3Si", "space_group": "Pmm2", "property": "Bader charges", "method": {"name": "r²SCAN, with Bader's analysis of the density", "program": "our DFT code", "known_error": "In our tests on over 100 crystals, our DFT code's and VASP's mean charges of an element differed by 0.01 e in the median, and by about 0.3 e at most, in perchlorates, where our DFT code's match a calculation with all the electrons."}, "notes": ["Sites are numbered by element in the order of the structure's list, and are given only where an element's atoms differ by 0.05 e or more.", "A Bader charge is not an oxidation state: in a salt it's usually smaller, and in an alloy it also counts how the atoms share the space.", "Our own script averages the atoms' charges, and gives any maximum of the density on a bond between two like atoms of a non-metal or metalloid to those atoms.", "Electrons between the atoms, as in an electride, count as an atom's unless the density has a maximum there."], "caution": "The crystal's structure or ground state is in some doubt; see the notes after the results.", "values": {"mean_charges_e": {"Y": 1.55, "Ga": -1.5, "Si": -1.71}, "charges_of_unlike_sites_e": {"Ga1": -1.57, "Ga2": -1.36, "Ga3": -1.57}, "mean_basin_volumes_Å3": {"Y": 17.7, "Ga": 28.7, "Si": 29.7}}, "structure": {"cell": {"a": 4.006, "b": 4.317, "c": 10.792}, "sites": [["Y", "1a", 0, 0, 0], ["Y", "1b", 0, 0.5, 0.5004], ["Y", "1c", 0.5, 0, 0.2781], ["Y", "1d", 0.5, 0.5, 0.782], ["Ga", "1a", 0, 0, 0.7156], ["Ga", "1b", 0, 0.5, 0.2125], ["Ga", "1c", 0.5, 0, 0.5656], ["Si", "1d", 0.5, 0.5, 0.0667]], "relaxed_in": "r²SCAN", "starting_structure": "a calculated one from the Alexandria database"}, "ground_state": {"method": "r²SCAN", "program": "our DFT code", "energy_above_hull_meV_per_atom": 2, "magnetic_order": "ferromagnetic", "kind_of_order_is_decided_in_this_method": false}, "notes_on_the_results": {"notes": ["The remaining notes are on the crystal's structure and ground state.", "The magnetic order is undecided, since the lowest states are too close to rank with confidence. DFT often gives a metal weak moments that the real one lacks, so this one's may not be real."]}, "run_times": {"this_property": ["Our DFT code, r²SCAN single point with Bader charges (8 atoms, 486 k-points, spin-polarised): 53 s on 16 vCPUs (AMD EPYC)."]}}